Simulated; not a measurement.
{"formula": "Ba2CuTeO6", "space_group": "C2/m", "property": "a calculation that gave no result", "of": "the optical frequencies, with the atoms that move in each", "method": {"name": "lattice dynamics at Γ, starting from the crystal as relaxed in B3LYP", "program": "our DFT code", "in_general": "The harmonic frequencies at the zone centre of the primitive cell are calculated in the ground state's own method and magnetic order, for a metal or an insulator. They leave out the longitudinal shift, anharmonicity and the rest of the zone, so they can't show that a crystal is stable. Against 15 or more crystals' measurements, r²SCAN's and HSE06's highest frequency was typically 2 or 3% off, more if soft. Our DFT code gives the force constants, or VASP the forces on displaced atoms, from which our own scripts take them. The scripts impose the crystal's symmetry and the acoustic sum rule, and find the modes."}, "notes": ["Its times may leave out other runs that it had begun."], "structure": {"cell": {"a": 10.808, "b": 5.726, "c": 10.201, "beta": 105.84}, "sites": [["Ba", "4i", 0.1346, 0, 0.3945], ["Ba", "4i", 0.2777, 0, 0.8516], ["Cu", "4i", 0.4165, 0, 0.2118], ["Te", "2a", 0, 0, 0], ["Te", "2d", 0, 0.5, 0.5], ["O", "4i", 0.1521, 0, 0.1487], ["O", "4i", 0.3611, 0, 0.5874], ["O", "8j", 0.0833, 0.2441, 0.9165], ["O", "8j", 0.088, 0.2723, 0.6345]], "relaxed_in": "B3LYP", "starting_structure": "a calculated one from the Open Quantum Materials Database"}, "notes_on_the_results": {"notes": ["It was stopped before it finished."]}, "run_times": {"this_calculation": ["Our DFT code, B3LYP DFPT Γ-point phonons with their ground state, unfinished (40 atoms, 8 k-points, spin-polarised): 10 h on 32 vCPUs (Intel Xeon)."]}}